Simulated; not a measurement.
{"formula": "CaBi2O4", "space_group": "Imma", "property": "orbital make-up of the electronic states", "method": {"name": "r²SCAN, with Löwdin's projections of the states", "program": "our DFT code", "known_error": "In our tests on 61 crystals, our DFT code and VASP agreed within 0.05 eV on a centre and 1 point on a share nine times in ten, but another choice of orbitals often changes a share by 10 to 60% of itself, and typically moves a centre by 0.1 eV, or by 0.3 for an early metal's d and 0.7 for a metal's p."}, "notes": ["Our DFT code projects the states on free atoms' orbitals, made orthogonal by Löwdin's method, and our own script averages over energy, so counts and shares are approximate.", "A shell's centre is the mean energy of the middle 80% of its filled states, over all its element's atoms, and its marks are the means around their 10% and 90% points. Its count includes its share of the bonds, so a formally empty shell has one too.", "What a shell has below the lowest energy that is counted, as in the 2s bands of N, O and F, is left out, so its count can be short.", "Energies are from the valence-band top, and states are counted down to −12 eV, or −17 for Bi 6s. A shell may have gaps between its marks, so its centre is a mean and needn't be a level. Weight in a distant band can pull a mark far out, and the centre too.", "The shares of the highest filled and the lowest empty state are means over any states that are degenerate with them. Those within 0.3 eV can differ, since a flatter band nearby can outweigh that state.", "The rest of the states lies in shells that aren't named, such as most elements' outer s, or in no orbital, as between the atoms. Most metals' empty p shells aren't projected on, so their neighbours' counts and shares take in part of that weight.", "The empty d shell of Ca is projected on for the shares, and not for the counts.", "The d shell of Ca is wide enough to take in part of the neighbours' states, so its weight in the filled states can be too high.", "These states are calculated without spin–orbit coupling, which would split Bi 6p.", "The remaining notes are on the crystal's structure and ground state.", "The gap in r²SCAN is typically 20 to 30% too narrow, by our tests.", "With spin–orbit coupling a gap in r²SCAN is usually too narrow, so it needn't be nearer the real one than the gap without."], "structure": {"cell": {"a": 6.867, "b": 7.062, "c": 9.791}, "sites": [["Ca", "4a", 0, 0, 0], ["Bi", "4c", 0.25, 0.25, 0.25], ["Bi", "4e", 0, 0.25, 0.6255], ["O", "8h", 0, 0.0168, 0.241], ["O", "8i", 0.2365, 0.25, 0.0076]], "relaxed_in": "r²SCAN", "starting_structure": "a calculated one from the Alexandria database"}, "values": {"filled_shells": {"Bi 6s": {"electrons_per_atom": 1.8, "centre_eV": -8.96, "lower_mark_eV": -10.8, "upper_mark_eV": -0.9}, "Bi 6p": {"electrons_per_atom": 1.4, "centre_eV": -4.32, "lower_mark_eV": -5.4, "upper_mark_eV": -2.5}, "O 2p": {"electrons_per_atom": 5.1, "centre_eV": -3.08, "lower_mark_eV": -5.4, "upper_mark_eV": -1.3}}, "shares_within_0.3_eV_of_the_valence_band_top_percent": {"O 2p": 70, "Bi 6s": 22, "Bi 6p": 3, "Ca 3d": 2, "the rest": 3}, "shares_within_0.3_eV_of_the_conduction_band_bottom_percent": {"Bi 6p": 67, "O 2p": 13, "Ca 3d": 3, "Bi 6s": 1, "the rest": 16}, "shares_of_the_highest_filled_state_percent": {"O 2p": 71, "Bi 6s": 23, "Ca 3d": 3, "Bi 6p": 1, "the rest": 2}, "shares_of_the_lowest_empty_state_percent": {"Bi 6p": 66, "O 2p": 13, "Ca 3d": 3, "Bi 6s": 2, "the rest": 17}}, "ground_state": {"method": "r²SCAN", "program": "our DFT code", "energy_above_hull_meV_per_atom": 119, "magnetic_order": "none"}, "notes_on_the_results": {"notes": ["The remaining notes are on the crystal's structure and ground state.", "The crystal lies 119 meV per atom above another structure of this formula, one from the Materials Project in space group C2/c."]}, "run_times": {"this_property": ["Our DFT code, r²SCAN single point with density of states, 2 runs (14 atoms, 5×5×5 k-mesh, 10×10×10 k-mesh for the density of states): 19 to 22 s each on 16 vCPUs (AMD EPYC).", "Of these, the runs added for the analysis of the shells (methods run: r²SCAN) used 5.9 vCPU-minutes.", "Of these, the runs added for the analysis of the band edges (methods run: r²SCAN) used 5.1 vCPU-minutes.", "A calculation may also rest on runs that weren't added for it."]}}